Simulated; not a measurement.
{"formula": "La6WO12", "space_group": "R-3", "property": "band gap under pressure", "method": {"name": "r²SCAN, from cells of slightly less and more volume with the shape and atoms relaxed, at 0 K", "program": "dft", "known_error": "In our tests of r²SCAN on nine mostly stiff crystals without moments, the gap's dE/d ln V was on average 1.0 eV from the measured one and its dE/dP 7 meV per GPa, though a soft crystal's error per GPa can be many times that."}, "notes": ["The slopes leave out spin–orbit coupling, which can change them.", "The remaining notes are on the crystal's structure and ground state.", "In a wide-gap oxide of Ti, V, Nb, Ta, Mo or W, the gap in r²SCAN is typically 0 to 15% below the measured edge of absorption, by our tests."], "values": {"gap_slope_with_pressure_meV_per_GPa": -12.9, "gap_slope_with_log_volume_eV": 1.7, "least_direct_gap_slope_with_log_volume_eV": 1.26, "hydrostatic_bulk_modulus_GPa": 132}, "structure": {"cell": {"a": 10.306, "c": 9.936}, "sites": [["La", "18f", 0.0477, 0.2561, 0.6487], ["W", "3a", 0, 0, 0], ["O", "18f", 0.0372, 0.2276, 0.4045], ["O", "18f", 0.0399, 0.175, 0.8937]], "relaxed_in": "r²SCAN", "starting_structure": "a calculated one from the Alexandria database"}, "ground_state": {"method": "r²SCAN", "program": "dft", "energy_above_hull_meV_per_atom": 0, "band_gap_eV": 3.59, "band_gap_with_spin_orbit_eV": 3.49, "magnetic_order": "none"}, "notes_on_the_results": {"notes": ["With 2% less and more volume (steps of 0.02 in ln V), and the shape and atoms relaxed, the pressure changes by +2.75 and −2.51 GPa, which is a bulk modulus of 132 GPa. Each 1% of volume changes a by 0.33% and c by 0.34%.", "The r²SCAN gap changes by −33 meV when squeezed and by +35 meV when stretched, so dE/d ln V is 1.70 eV and dE/dP is −12.9 meV per GPa.", "The least direct gap changes by −25 meV when squeezed and by +25 meV when stretched, so its dE/d ln V is 1.26 eV and its dE/dP is −9.6 meV per GPa."]}, "run_times": {"this_property": ["r²SCAN relaxation in a fixed cell, 5 runs (19 atoms, 162 k-points): from 19 s (3 steps) to 60 s (6 steps) on 16 vCPUs, summing to 2.5 min.", "r²SCAN single point with band energies, 3 runs (19 atoms, 54 k-points): from 7 s to 11 s (both of those: bands at 43 k-points) on 16 vCPUs, summing to 26 s.", "Together these used 46 vCPU-minutes."]}}